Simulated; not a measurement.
{"material": "Ir(001) on LiTaO₃(10−10) (lithium niobate structure)", "family": "metal films on oxides and halides", "design": {"metal": "Ir(001)", "substrate": "LiTaO3(10-10)"}, "interface": "Ir(001) on LiTaO₃(10−10) (lithium niobate structure)", "metal_structure": "fcc", "model": "A clean film on a clean face, at 0 K. It is strained to a common cell with at least six of its atoms to a layer, and never to a smaller one or a multiple of that, even where the two lattices match, so it usually meets the face at many different sites. The work of adhesion is the work to part them, or twice the metal's surface energy if that is less. The contact angle follows from it by the Young–Dupré equation.", "method": "r²SCAN+rVV10 with PAW at 450 eV, in the DFT code. The learned potential PET-MAD searched for the face's reconstruction and the film's placing, and DFT relaxed the lowest that it found, with the ceramic's lower half held and the film's outer layers rigid. There is no dipole correction. Each material's crystal and surface energy, and an insulator's band edges, were calculated once beforehand, and aren't among this design's timed runs.", "check_against_measurements": {"summary": "The work of adhesion was compared with published wetting, mostly read at second hand (Harding 1970, Ogino 1973, Li 1992, Gladkikh 2015, and others). Nearly all is of liquid drops, whose works were divided by 0.78, the median ratio of the liquids' measured tensions to the calculated surface energies. On 46 pairs, changes were 0.73 J/m² off, against 0.84 for predicting none, but changes of substrate alone were no better than predicting none, and Fe, Co and Ni on silica came out about 1 J/m² too low. So the least change is supported only for a change of metal. A single contact angle, fitted to all pairs, does better, at 0.60. Pairs that reacted in the laboratory were left out, though some are allowed here, such as Ti on MgO. The angle was not scored, and the height and the barrier are unchecked. Three pairs that were found later, on Y₂O₃ and BaTiO₃, were missed by 0.4 to 0.6 J/m², and leave those figures nearly as they are. Only 16 of the listed crystals were compared, so the rest are unchecked, as are films of Sb, Bi and compounds.", "properties": {"work of adhesion": {"bar": "missed, with an error in a change of 0.73 J/m² where at most 0.45 was allowed, and 73% of signs right where 80% were needed", "least_change_taken_as_resolved": "0.8 J/m²"}}, "failed": {"a work of adhesion's change between two substrates": "an error in a change of 0.68 J/m², against a bar of 0.45 and 0.60 for predicting no change"}}, "warnings": ["There is no Hubbard U, and no spin unless the metal is a magnet, so electrons that pass to the oxide's cations are poorly described."], "work_of_adhesion_J_per_m2": 1.48, "work_to_part_J_per_m2": 1.48, "work_to_part_before_sides_relax_J_per_m2": 2.94, "work_to_part_by_PET_MAD_J_per_m2": 0.97, "given_back_as_sides_relax_J_per_m2": {"film": 0.37, "ceramic": 1.09}, "contact_angle_degrees": 126, "metal_surface_energy_J_per_m2": 3.55, "ceramic_surface_energy_mean_of_both_faces_J_per_m2": 1.66, "first_layer_above_highest_ceramic_atom_angstrom": 1.69, "first_layer_to_nearest_ceramic_atom": {"Ir–O": {"least_angstrom": 2.05, "mean_angstrom": 2.52, "film_atoms": 10, "film_atoms_near_the_least": 6, "near_means_within_angstrom": 0.35}, "Ir–Li": {"least_angstrom": 2.76, "mean_angstrom": 3.14, "film_atoms": 10, "film_atoms_near_the_least": 6, "near_means_within_angstrom": 0.35}, "Ir–Ta": {"least_angstrom": 2.63, "mean_angstrom": 3.18, "film_atoms": 10, "film_atoms_near_the_least": 4, "near_means_within_angstrom": 0.35}}, "in_the_top_angstrom_of_a_cell_of_the_bare_face": "4 O and 2 Li", "area_angstrom2": 70.4, "film_principal_strains": [0.0152, -0.0566], "angle_as_laid_between_film_shortest_in_plane_bond_and_face_shortest_repeat_degrees": 0.0, "k_mesh": [5, 2, 1], "electron_barrier_with_HSE06_edges_eV": 1.85, "ceramic_HSE06_gap_on_its_mesh_eV": 5.48, "barrier_range_over_the_middle_atoms_eV": 1.12, "barrier_definition": "The bulk's HSE06 conduction edge, lined up on the electrostatic potential at the slab's middle atoms, less the slab's r²SCAN+rVV10 Fermi level. The range is the span of those atoms' line-ups. That span is between single sites of a thin, relaxed slab, and isn't the mean's error. In 173 test designs the innermost atoms alone moved the mean by at most about 0.25 eV.", "bulk_HSE06_and_r2SCAN_edges_seconds_on_16_CPUs": 25, "crystals": ["LiTaO₃ is indexed in R3c, with a = 5.116 Å, c = 13.763 Å, as DFT relaxed it. It started from the Crystallography Open Database's entry 2101846, which PET-MAD relaxed first."], "structure_relaxed_by_PET_MAD": {"cell_angstrom": [[-1.782, 4.795, 0.0], [-12.901, -4.795, 0.0], [0.0, 0.0, 27.511]], "elements": ["O", "O", "O", "O", "Li", "Li", "Ta", "Ta", "O", "O", "O", "O", "O", "O", "Li", "Li", "Ta", "Ta", "O", "O", "O", "O", "O", "O", "Li", "Li", "Ta", "Ta", "O", "O", "O", "O", "O", "O", "Li", "Li", "Ta", "Ta", "O", "O", "O", "O", "O", "O", "Li", "Li", "Ta", "Ta", "O", "O", "O", "O", "O", "O", "Li", "Li", "Ta", "Ta", "O", "O", "Ir", "Ir", "Ir", "Ir", "Ir", "Ir", "Ir", "Ir", "Ir", "Ir", "Ir", "Ir", "Ir", "Ir", "Ir", "Ir", "Ir", "Ir", "Ir", "Ir", "Ir", "Ir", "Ir", "Ir", "Ir", "Ir", "Ir", "Ir", "Ir", "Ir", "Ir", "Ir", "Ir", "Ir", "Ir", "Ir", "Ir", "Ir", "Ir", "Ir"], "positions_angstrom": [[-14.288, -0.324, 5.5], [-6.363, -1.895, 5.5], [-5.072, 1.772, 6.428], [-10.917, -2.257, 6.429], [-4.537, -1.643, 6.149], [-12.741, 0.679, 6.149], [-8.908, 1.935, 6.781], [-0.813, -0.092, 6.781], [-9.426, 0.166, 6.499], [-2.361, 0.91, 6.499], [-8.408, -1.944, 7.792], [-2.968, 3.173, 7.793], [-12.737, -3.861, 8.012], [-7.499, 1.798, 8.012], [-1.18, 2.362, 8.211], [-7.583, -0.162, 8.21], [-3.961, 1.321, 7.727], [-10.369, -1.19, 7.727], [-4.291, -0.567, 7.999], [-11.852, 0.025, 8.0], [-5.011, 1.967, 9.244], [-10.742, -2.364, 9.244], [-9.138, 0.026, 9.415], [-2.234, 1.204, 9.415], [-8.635, -3.21, 9.463], [-2.185, -0.812, 9.463], [-13.212, 0.546, 9.463], [-4.98, -1.851, 9.463], [-13.529, -1.327, 9.662], [-6.443, -0.639, 9.662], [-12.709, -3.635, 10.766], [-7.304, 1.657, 10.794], [-3.987, -0.829, 10.878], [-11.78, 0.419, 10.817], [-5.169, 0.799, 10.83], [-11.643, -1.563, 10.737], [-8.066, -0.227, 10.894], [-1.575, 2.084, 10.904], [-8.408, -2.12, 11.101], [-3.113, 3.27, 11.11], [-9.296, 0.422, 12.208], [-2.093, 0.83, 12.275], [-13.648, -1.513, 12.499], [-6.622, -0.55, 12.444], [-1.958, 4.766, 12.951], [-6.474, -2.461, 12.469], [-4.513, 3.701, 12.441], [-9.256, -3.352, 12.422], [-5.033, 1.818, 12.66], [-10.992, -2.396, 12.474], [-4.022, -0.402, 13.788], [-11.505, 0.027, 13.657], [-8.704, -2.254, 13.855], [-3.22, 3.452, 13.857], [-8.794, -0.298, 13.895], [-3.088, 1.53, 13.779], [-12.266, -1.734, 13.701], [-5.92, 0.514, 13.829], [-12.825, -3.535, 14.387], [-7.563, 1.455, 14.012], [-11.514, -3.15, 16.051], [-8.735, -2.158, 15.901], [-6.44, -0.746, 16.067], [-3.69, -0.288, 15.914], [-14.247, -3.535, 15.986], [-12.972, -0.971, 16.284], [-10.348, 0.009, 16.247], [-8.032, 1.427, 16.057], [-5.27, 1.852, 16.232], [-15.92, -1.425, 15.944], [-13.721, -2.499, 18.287], [-11.165, -1.593, 18.178], [-8.522, -0.588, 18.036], [-5.981, 0.39, 18.298], [-3.244, 1.371, 17.895], [-12.975, -4.946, 18.046], [-10.311, -3.988, 18.168], [-7.764, -3.033, 18.168], [-5.168, -2.031, 18.132], [-2.612, -1.113, 18.177], [-12.031, -3.235, 20.094], [-9.45, -2.276, 20.094], [-6.87, -1.317, 20.094], [-4.29, -0.358, 20.094], [-14.611, -4.194, 20.094], [-12.922, -0.837, 20.094], [-10.342, 0.122, 20.094], [-7.761, 1.081, 20.094], [-5.181, 2.04, 20.094], [-15.502, -1.796, 20.094], [-13.766, -2.515, 22.011], [-11.186, -1.556, 22.011], [-8.606, -0.597, 22.011], [-6.026, 0.362, 22.011], [-3.446, 1.321, 22.011], [-12.875, -4.913, 22.011], [-10.295, -3.954, 22.011], [-7.715, -2.995, 22.011], [-5.135, -2.036, 22.011], [-2.554, -1.077, 22.011]]}, "structure_relaxed_by_DFT": {"cell_angstrom": [[-1.782, 4.795, 0.0], [-12.901, -4.795, 0.0], [0.0, 0.0, 27.511]], "elements": ["O", "O", "O", "O", "Li", "Li", "Ta", "Ta", "O", "O", "O", "O", "O", "O", "Li", "Li", "Ta", "Ta", "O", "O", "O", "O", "O", "O", "Li", "Li", "Ta", "Ta", "O", "O", "O", "O", "O", "O", "Li", "Li", "Ta", "Ta", "O", "O", "O", "O", "O", "O", "Li", "Li", "Ta", "Ta", "O", "O", "O", "O", "O", "O", "Li", "Li", "Ta", "Ta", "O", "O", "Ir", "Ir", "Ir", "Ir", "Ir", "Ir", "Ir", "Ir", "Ir", "Ir", "Ir", "Ir", "Ir", "Ir", "Ir", "Ir", "Ir", "Ir", "Ir", "Ir", "Ir", "Ir", "Ir", "Ir", "Ir", "Ir", "Ir", "Ir", "Ir", "Ir", "Ir", "Ir", "Ir", "Ir", "Ir", "Ir", "Ir", "Ir", "Ir", "Ir"], "positions_angstrom": [[-14.288, -0.324, 5.5], [-6.363, -1.895, 5.5], [-5.072, 1.772, 6.428], [-10.917, -2.257, 6.429], [-4.537, -1.643, 6.149], [-12.741, 0.679, 6.149], [-8.908, 1.935, 6.781], [-0.813, -0.092, 6.781], [-9.426, 0.166, 6.499], [-2.361, 0.91, 6.499], [-8.408, -1.944, 7.792], [-2.968, 3.173, 7.793], [-12.737, -3.861, 8.012], [-7.499, 1.798, 8.012], [-1.18, 2.362, 8.211], [-7.583, -0.162, 8.21], [-3.961, 1.321, 7.727], [-10.369, -1.19, 7.727], [-4.291, -0.567, 7.999], [-11.852, 0.025, 8.0], [-5.011, 1.967, 9.244], [-10.742, -2.364, 9.244], [-9.138, 0.026, 9.415], [-2.234, 1.204, 9.415], [-8.635, -3.21, 9.463], [-2.185, -0.812, 9.463], [-13.212, 0.546, 9.463], [-4.98, -1.851, 9.463], [-13.529, -1.327, 9.662], [-6.443, -0.639, 9.662], [-12.715, -3.633, 10.756], [-7.292, 1.655, 10.786], [-3.988, -0.814, 10.861], [-11.777, 0.413, 10.798], [-5.18, 0.803, 10.851], [-11.636, -1.567, 10.751], [-8.06, -0.236, 10.896], [-1.584, 2.097, 10.903], [-8.399, -2.129, 11.092], [-3.122, 3.281, 11.093], [-9.298, 0.426, 12.176], [-2.1, 0.838, 12.265], [-13.647, -1.507, 12.469], [-6.637, -0.539, 12.457], [-1.957, 4.763, 12.893], [-6.514, -2.447, 12.441], [-4.534, 3.713, 12.429], [-9.274, -3.361, 12.414], [-5.047, 1.837, 12.654], [-11.004, -2.427, 12.469], [-4.046, -0.361, 13.74], [-11.447, -0.008, 13.612], [-8.714, -2.248, 13.826], [-3.208, 3.451, 13.806], [-8.818, -0.314, 13.839], [-3.124, 1.545, 13.717], [-12.286, -1.74, 13.698], [-5.95, 0.559, 13.849], [-12.811, -3.561, 14.33], [-7.622, 1.44, 13.969], [-11.521, -3.184, 15.996], [-8.734, -2.174, 15.87], [-6.45, -0.792, 16.05], [-3.678, -0.304, 15.843], [-14.25, -3.548, 15.94], [-12.931, -0.97, 16.232], [-10.326, 0.013, 16.217], [-8.033, 1.383, 15.998], [-5.227, 1.868, 16.206], [-15.915, -1.435, 15.875], [-13.694, -2.506, 18.22], [-11.167, -1.619, 18.092], [-8.456, -0.578, 17.966], [-5.955, 0.388, 18.235], [-3.208, 1.362, 17.836], [-12.98, -4.969, 17.935], [-10.278, -4.001, 18.08], [-7.754, -3.047, 18.118], [-5.156, -2.05, 18.046], [-2.606, -1.125, 18.107], [-12.003, -3.248, 20.037], [-9.423, -2.289, 20.037], [-6.843, -1.33, 20.037], [-4.263, -0.371, 20.037], [-14.584, -4.207, 20.037], [-12.894, -0.851, 20.037], [-10.314, 0.108, 20.037], [-7.734, 1.068, 20.037], [-5.154, 2.026, 20.037], [-15.475, -1.81, 20.037], [-13.739, -2.529, 21.954], [-11.159, -1.57, 21.954], [-8.579, -0.611, 21.954], [-5.999, 0.348, 21.954], [-3.418, 1.307, 21.954], [-12.848, -4.926, 21.954], [-10.268, -3.967, 21.954], [-7.688, -3.008, 21.954], [-5.107, -2.049, 21.954], [-2.527, -1.09, 21.954]]}, "run_times": ["search of a film's placings with PET-MAD (100 atoms): 193 s on 16 vCPUs (Intel Xeon).", "r²SCAN+rVV10 relaxation of a slab, 5 runs (40 to 100 atoms): 67 to 444 s each on 16 vCPUs (AMD EPYC, Intel Xeon).", "r²SCAN+rVV10 levels of a slab (100 atoms): 62 s on 16 vCPUs (AMD EPYC)."]}